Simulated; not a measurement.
{"formula": "La2Rh6As3", "space_group": "P-62m", "property": "magnetic ground state among collinear orders", "method": {"name": "r²SCAN", "program": "dft", "known_error": "On metals with no moment on V to Ni or in an f shell in our tests, it told rightly whether a magnet has a net moment or is an antiferromagnet in 4 of 7, gave moments to 7 of 18 that have no magnetic order, and made weak magnets' moments several times too large. Its competing phases and elements may have used any of our builds. Put on one zero, their energies agreed within 0.13 meV per atom in nine of ten, but about one magnetic run in fifty ended in another state."}, "notes": ["The moments are spins alone, and a site's is that within a sphere whose radius is about 0.4 of its atom's shortest bond.", "A label such as Rh1 counts that element's sites, in the structure's order.", "The polarisation is averaged over about 0.1 eV."], "caution": "Some of these results are doubtful; see the notes after them.", "values": {"magnetic_order": "ferromagnetic", "kind_of_order_is_decided_in_this_method": false, "net_moment_μB_per_formula_unit": 0.87, "magnetisation_T": 0.051, "site_moments_μB": {"Rh1": 0.16, "Rh2": 0.13}, "spin_polarisation_at_fermi_level_percent": 59, "list_of_orders": [{"order": "parallel spins", "energy_meV_per_magnetic_atom": 0}, {"order": "no moments", "energy_meV_per_magnetic_atom": 0.6}]}, "structure": {"cell": {"a": 7.186, "c": 4.454}, "sites": [["La", "2c", "1/3", "2/3", 0], ["Rh", "3f", 0.2167, 0, 0], ["Rh", "3g", 0.7301, 0, 0.5], ["As", "3g", 0.3818, 0, 0.5]], "relaxed_in": "r²SCAN", "starting_structure": "a calculated one from the Alexandria database"}, "ground_state": {"method": "r²SCAN", "program": "dft", "energy_above_hull_meV_per_atom": 70}, "notes_on_the_results": {"notes": ["By their coarse meshes of k-points, the list's energies can be several meV off.", "The magnetic order is undecided, since the lowest states are too close to rank with confidence. One of them has no moments, and the values are for another. DFT often gives a metal weak moments that the real one lacks, so this one's may not be real.", "This is the lowest state found from seven collinear starts. The list's distances and energies, per Rh, are from rougher runs with fewer k-points, on the structure relaxed from parallel spins. With the two compared states relaxed and with the full k-points, the best other state lies 0.2 meV per Rh higher."]}}